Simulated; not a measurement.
{"formula": "BiMgVO5", "space_group": "P2_1/c", "property": "electric field gradients and quadrupole couplings", "method": {"name": "r²SCAN", "program": "dft", "known_error": "In our tests on 74 crystals, 83 quadrupole couplings of various elements lay typically 10% from the measured ones, and within 25% four times in five, though small ones can be far off."}, "notes": ["The gradients are for atoms at rest. Vzz is the tensor's principal value of largest size. A coupling is the size of eQVzz/h, for the isotope's tabulated quadrupole moment Q (Stone, IAEA, INDC(NDS)-0833, 2021, and for Bi arXiv:2503.19488). A site's number counts its element's sites in the structure's order. The gradients are calculated with harder PAW data than usual, which can change the gradients at elements other than Bi by about a tenth.", "Spin–orbit coupling is left out, which can move the gradients at and beside Bi. In our tests it moved some heavy elements' by next to nothing, and Bi's in Bi₂Se₃ by over half.", "The remaining notes are on the crystal's structure and ground state.", "With spin–orbit coupling a gap in r²SCAN is usually too narrow, so it needn't be nearer the real one than the gap without."], "caution": "Some of these results are doubtful; see the notes after them.", "values": {"sites": {"Bi": {"Vzz_1e21_V_per_m2": -62.3, "asymmetry": 0.49, "Vzz_axis": "at 19° to its shortest bond (to O)", "isotope": "209Bi", "quadrupole_coupling_size_MHz": 636, "highest_NQR_line_MHz": 104}, "Mg": {"Vzz_1e21_V_per_m2": 0.74, "asymmetry": 0.67, "isotope": "25Mg", "quadrupole_coupling_size_MHz": 3.54, "highest_NQR_line_MHz": 0.991}, "V": {"Vzz_1e21_V_per_m2": 2.37, "asymmetry": 0.49, "isotope": "51V", "quadrupole_coupling_size_MHz": 2.97, "highest_NQR_line_MHz": 0.621}, "O1": {"Vzz_1e21_V_per_m2": 1.26, "asymmetry": 0.2, "isotope": "17O", "quadrupole_coupling_size_MHz": 0.78, "highest_NQR_line_MHz": 0.232}, "O2": {"Vzz_1e21_V_per_m2": 5.3, "asymmetry": 0.72, "isotope": "17O", "quadrupole_coupling_size_MHz": 3.28, "highest_NQR_line_MHz": 0.91}, "O3": {"Vzz_1e21_V_per_m2": -2.54, "asymmetry": 0.67, "isotope": "17O", "quadrupole_coupling_size_MHz": 1.57, "highest_NQR_line_MHz": 0.438}, "O4": {"Vzz_1e21_V_per_m2": -3.63, "asymmetry": 1.0, "isotope": "17O", "quadrupole_coupling_size_MHz": 2.24, "highest_NQR_line_MHz": 0.594}, "O5": {"Vzz_1e21_V_per_m2": -2.39, "asymmetry": 0.56, "isotope": "17O", "quadrupole_coupling_size_MHz": 1.48, "highest_NQR_line_MHz": 0.421}}}, "structure": {"cell": {"a": 5.31, "b": 11.605, "c": 7.847, "beta": 113.03}, "sites": [["Bi", "4e", 0.0656, 0.0947, 0.1796], ["Mg", "4e", 0.4491, 0.079, 0.8236], ["V", "4e", 0.1897, 0.6492, 0.9732], ["O", "4e", 0.1493, 0.1729, 0.6311], ["O", "4e", 0.2373, 0.0261, 0.9837], ["O", "4e", 0.2569, 0.5731, 0.1741], ["O", "4e", 0.2958, 0.5699, 0.8261], ["O", "4e", 0.3261, 0.7145, 0.5155]], "relaxed_in": "r²SCAN", "starting_structure": "a calculated one from the Materials Project"}, "ground_state": {"method": "r²SCAN", "program": "dft", "energy_above_hull_meV_per_atom": 0, "magnetic_order": "none"}, "notes_on_the_results": {"notes": ["By Löwdin's projections, Bi's p orbital along the axis of Vzz holds 0.65 electrons, and the two across it 0.49 each on average. These counts move charge from anions to cations, so they compare only between sites with like neighbours, and to about 0.03 electron. In our tests an imbalance of under 0.2 electron followed the gradient poorly.", "Where the asymmetry is near 1, Vzz's sign and axis say little.", "The remaining notes are on the crystal's structure and ground state.", "Learned potentials relaxed some other structures of this formula and put them higher, and DFT didn't calculate them, so one may still be lower.", "The ground state's band edges weren't searched for again with spin–orbit coupling, so its gap with that may be too wide.", "Without spin–orbit coupling, a wide gap in r²SCAN of an oxide of Bi is typically within about 10% of the measured edge of absorption."]}, "run_times": {"this_property": ["r²SCAN single point with electric field gradients (32 atoms, 108 k-points, 800 eV cutoff): 43 s on 16 vCPUs (AMD EPYC).", "r²SCAN single point (32 atoms, 108 k-points): 28 s on 16 vCPUs (AMD EPYC).", "Together these used 19 vCPU-minutes."]}}